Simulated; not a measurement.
{"formula": "Sc5MgCo4", "space_group": "P4/mmm", "property": "surface energy and work function", "of": {"face": "(0 0 1)", "terminations": ["Sc, with Co at 1.45 Å beneath it as cut", "Mg, with Sc at 2.42 Å beneath it as cut"]}, "method": {"name": "r²SCAN on a slab", "program": "dft", "known_error": "In our r²SCAN tests on four faces of Fe and Ni, work functions were 0.25 to 1.0 eV too low, and Fe's mean surface energy matched measurement; other magnets' are untested."}, "notes": ["The slab was started in the crystal's magnetic order, and no other was tried at the face.", "The surface stress is rough: in our test on one face of a metal, it went from 0.8 to 1.9 N/m with the mesh and the thickness.", "The moments are sizes, for each element's outermost atoms, however deep those lie. Each is within a sphere whose radius is about 0.4 of its atom's shortest bond, so a change in that bond at the face changes the value by that alone.", "The cut breaks 40.2 Sc–Mg (3.29 Å) bonds per nm², for the two new faces together.", "The slab's two sides differ, so its energy and stress are their means, and any pair of numbers is in the order of the terminations.", "The slab is bare and stoichiometric. A learned potential (PET-OMat) chose its cut and starting positions, from which r²SCAN relaxed it, with its middle held. A reconstruction may have been missed, and no other thickness was tried.", "The remaining notes are on the crystal's structure and ground state.", "r²SCAN puts the magnetic metals Cr, Fe and Co too low in energy beside many of their compounds, so one that has been made can seem unstable, most of all where that element is among its competing phases.", "r²SCAN can give a metal moments that are too large, or that the real one lacks, and can choose the wrong order."], "values": {"mean_surface_energy_J_per_m2": 0.95, "work_function_eV": [3.37, 3.31], "mean_tensile_surface_stress_averaged_over_directions_N_per_m": 0.5, "outer_atoms_move_out_from_slab_middle_A": [{"Sc": -0.04}, {"Mg": -0.11}], "moment_within_spheres_of_topmost_atoms_μB": [{"Co": 1.22, "Sc": 0.24}, {"Co": 1.26, "Sc": 0.21}], "their_moment_within_spheres_in_the_crystal_μB": [{"Co": 1.27, "Sc": 0.22}, {"Co": 1.27, "Sc": 0.22}]}, "structure": {"cell": {"a": 3.155, "c": 17.307}, "sites": [["Sc", "1a", 0, 0, 0], ["Sc", "2g", 0, 0, 0.1806], ["Sc", "2g", 0, 0, 0.3601], ["Mg", "1d", 0.5, 0.5, 0.5], ["Co", "2h", 0.5, 0.5, 0.0912], ["Co", "2h", 0.5, 0.5, 0.2761]], "relaxed_in": "r²SCAN", "starting_structure": "a calculated one, made by putting other elements into a structure from the Materials Project or the Crystallography Open Database and relaxing it with the learned potential PET-OMat", "slab": {"atoms": 10, "thickness_A": 17.3, "surface_cell": {"a": 3.16, "b": 3.16, "gamma": 90.0}}}, "ground_state": {"method": "r²SCAN", "program": "dft", "energy_above_hull_meV_per_atom": 3, "magnetic_order": "ferromagnetic"}, "run_times": {"this_property": ["The learned potential PET-OMat, first guess at the structure, which DFT may not use (10 atoms): 10 s on 4 vCPUs (AMD EPYC).", "The learned potential PET-OMat, screening and relaxations of candidate slabs, 3 runs (at most 96 atoms): from 39 s (1 face) to 2.8 min (15 faces) on 16 vCPUs (AMD EPYC), summing to 5.4 min.", "r²SCAN relaxation in a fixed cell (10 atoms, 144 k-points, spin-polarised, cell with vacuum, 4 steps): 40 s on 4 vCPUs (AMD EPYC 9R45).", "r²SCAN relaxation in a fixed cell, 3 runs (40 atoms, 36 k-points, spin-polarised, cell with vacuum): from 8.2 min (6 steps) to 15 min (10 steps) on 16 vCPUs (Intel Xeon), summing to 34 min.", "r²SCAN single point, 2 runs (10 atoms, spin-polarised): 95 s (324 k-points, cell with vacuum) and 99 s (1,296 k-points) on 4 vCPUs.", "r²SCAN single point, 5 runs (spin-polarised): from 58 s (10 atoms, 1,512 k-points) to 11 min (40 atoms, 72 k-points, cell with vacuum) on 16 vCPUs (Intel Xeon), summing to 31 min.", "Together these used 19 vCPU-hours.", "These runs were for 4 cuts of its faces together."]}}